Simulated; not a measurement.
{"formula": "MgIr3B2", "space_group": "P6/mmm", "property": "plasma frequency and Fermi velocity", "method": {"name": "r²SCAN", "program": "The DFT code and BoltzTraP2 26.3.1", "known_error": "In our tests on 28 metals, its plasma frequencies missed the measured ones by 13% in the median and were mostly too high, most of all in the magnets Fe and FeSn, at 1.7 and 2.6 times the measured."}, "notes": ["BoltzTraP2 interpolated the bands from 228 irreducible k-points. The sums over the Fermi surface are at 300 K, without spin–orbit coupling. The plasma frequency is Drude's, unscreened. All electrons are taken to have one mean free path λ, which isn't calculated. Correlations that make electrons heavier are left out."], "structure": {"cell": {"a": 5.549, "c": 2.885}, "sites": [["Mg", "1a", 0, 0, 0], ["Ir", "3g", 0.5, 0, 0.5], ["B", "2c", "1/3", "2/3", 0]], "relaxed_in": "r²SCAN", "starting_structure": "a calculated one from the Open Quantum Materials Database"}, "values": {"plasma_frequency_eV": 4.74, "rms_fermi_velocity_1e5_m_per_s": 8.07, "resistivity_times_mean_free_path_1e-16_ohm_m2": 18.2, "lowest_plasma_frequency_eV": 4.72, "highest_plasma_frequency_eV": 4.75, "resistivity_times_mean_free_path_along_best_axis_1e-16_ohm_m2": 16.8, "resistivity_times_mean_free_path_along_worst_axis_1e-16_ohm_m2": 19.0}, "ground_state": {"method": "r²SCAN", "program": "dft", "energy_above_hull_meV_per_atom": 10, "magnetic_order": "none"}, "notes_on_the_results": {"notes": ["The plasma frequency is 4.75 eV in the ab plane and 4.72 along c, with a root mean square of 4.74. On their own k-mesh, these sums have 0.17 states per eV and atom at the Fermi level.", "The resistivity times λ is 19.0 × 10⁻¹⁶ Ω m² in the ab plane and 16.8 along c, with a harmonic mean of 18.2."]}, "run_times": {"this_property": ["r²SCAN single point with band energies, 3 runs (6 atoms, 686 k-points): from 9 s (bands at 108 k-points) to 11 s (bands at 320 k-points) on 4 vCPUs (AMD EPYC), summing to 30 s.", "BoltzTraP2, band interpolation and Boltzmann transport, 2 runs (6 atoms): 9 s (3 bands, 228 irreducible k-points) and 10 s (2 bands, 108 irreducible k-points) on 4 vCPUs (Intel Xeon).", "Together these used 3.3 vCPU-minutes."]}}